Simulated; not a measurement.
{"formula": "FeCr2O4", "space_group": "I4_1/amd", "property": "a calculation that gave no result", "of": {"calculation": "a slab", "settings": {"faces": 3, "most_electrons": 3000, "hybrid_electrons": 1650, "states": true, "thickness": 12, "hybrid": true}}, "method": {"name": "a slab, for the crystal as relaxed in r²SCAN+U (U = 2.5 eV on Fe and 1 eV on Cr)", "program": "dft"}, "notes": ["Those differ slightly, which adds to the error of any difference between the runs, and can by itself fail a check.", "The remaining notes are on the crystal's structure and ground state.", "In our tests on oxides, the gap in r²SCAN with a U missed measured ones by 0.5 eV on average, and was about as often too wide as too narrow.", "r²SCAN+U can choose the wrong magnetic order, or give one to a crystal that really has none.", "With a U, an order of the d orbitals can distort a crystal far more than it really does."], "caution": "The crystal's structure or ground state is in some doubt; see the notes after the results.", "structure": {"origin_choice": 2, "cell": {"a": 5.895, "c": 8.522}, "sites": [["Fe", "4a", 0, 0.75, 0.125], ["Cr", "8d", 0, 0, 0.5], ["O", "16h", 0, 0.0228, 0.2658]], "relaxed_in": "r²SCAN+U (U = 2.5 eV on Fe and 1 eV on Cr)", "starting_structure": "a measured one from the Crystallography Open Database"}, "ground_state": {"method": "r²SCAN+U", "program": "dft", "energy_above_hull_meV_per_atom": 0, "magnetic_order": "ferrimagnetic"}, "notes_on_the_results": {"notes": ["It was stopped before it finished.", "The remaining notes are on the crystal's structure and ground state.", "The crystal's relaxation began in space group Fd-3m with 14 atoms in the primitive cell, and didn't keep that symmetry.", "Learned potentials relaxed some other structures of this formula and put them higher, and DFT didn't calculate them, so one may still be lower.", "The lowest calculated mixture of competing phases rests on the fitted energy of Fe, with which that metal's compounds are usually off by 0.1 eV for each of its atoms, and seldom by over 0.3. Alloys and other metal-rich compounds of Fe are left out in r²SCAN+U, and one of them might lower the mixture."]}, "run_times": {"this_calculation": ["The learned potential PET-OMat, first guess at the structure, which DFT may not use (14 atoms): 13 s on 4 vCPUs (AMD EPYC).", "The learned potential PET-OMat, screening and relaxations of candidate slabs, 3 runs (at most 96 atoms): from 2.6 min (1 face) to 5.8 min (13 faces) on 16 vCPUs (Intel Xeon), summing to 11 min.", "r²SCAN+U single point, 4 runs (spin-polarised): from 21 s (14 atoms, 96 k-points) to 28 s (14 atoms, 200 k-points) on 4 vCPUs (AMD EPYC), summing to 99 s.", "r²SCAN+U single point, 12 runs (spin-polarised): from 16 s (28 atoms, 54 k-points) to 6.1 min (140 atoms, 9 k-points, cell with vacuum) on 16 vCPUs (AMD EPYC), summing to 24 min.", "r²SCAN+U relaxation in a fixed cell, 10 runs (spin-polarised): from 35 s (14 atoms, 96 k-points, 5 steps) to 25 min (84 atoms, 4 k-points, cell with vacuum, 11 steps) on 16 vCPUs (AMD EPYC), summing to 77 min.", "HSE06 single point with band energies (14 atoms, 75 k-points, bands at 6 k-points, spin-polarised): 44 s on 16 vCPUs (AMD EPYC).", "r²SCAN+U single point with band energies (14 atoms, 75 k-points, bands at 1 k-point, spin-polarised): 13 s on 4 vCPUs (AMD EPYC).", "r²SCAN+U single point with band energies, 2 runs (spin-polarised, cell with vacuum): 6.1 min (70 atoms, 25 k-points, bands at 38 k-points) and 14 min (140 atoms, 9 k-points, bands at 20 k-points) on 16 vCPUs (AMD EPYC).", "r²SCAN+U single point, 2 runs (70 atoms, 16 k-points, spin-polarised, cell with vacuum): 15 to 61 min each on 16 vCPUs (AMD EPYC).", "r²SCAN+U single point, 2 runs (100 k-points, spin-polarised, cell with vacuum): 18 min (42 atoms) and 35 min (70 atoms) on 32 vCPUs (AMD EPYC).", "r²SCAN+U single point, with its SCF unconverged, 3 runs (spin-polarised, cell with vacuum): from 83 min (140 atoms, 8 k-points) to 3.9 h (70 atoms, 100 k-points) on 32 vCPUs, summing to 6.8 h.", "r²SCAN+U single point, with its SCF unconverged (70 atoms, 16 k-points, spin-polarised, cell with vacuum): 61 min on 16 vCPUs (AMD EPYC).", "r²SCAN+U relaxation in a fixed cell, with its SCF unconverged (84 atoms, 6 k-points, spin-polarised, cell with vacuum): 19 min on 16 vCPUs (AMD EPYC).", "r²SCAN+U relaxation in a fixed cell, with its SCF unconverged (70 atoms, 49 k-points, spin-polarised, cell with vacuum, 4 steps): 3.1 h on 32 vCPUs (AMD EPYC).", "r²SCAN+U single point, out of memory (70 atoms, 16 k-points, spin-polarised, cell with vacuum): 8 s on 16 vCPUs (AMD EPYC).", "r²SCAN+U single point, out of memory, 2 runs (spin-polarised, cell with vacuum): 12 s (70 atoms, 100 k-points) and 17 s (140 atoms, 8 k-points) on 32 vCPUs (AMD EPYC).", "r²SCAN+U relaxation in a fixed cell, 2 runs (spin-polarised, cell with vacuum): 2.9 h (84 atoms, 6 k-points, 9 steps) and 6.4 h (70 atoms, 49 k-points, 12 steps) on 32 vCPUs (AMD EPYC).", "r²SCAN+U relaxation in a fixed cell, 2 runs (42 atoms, spin-polarised, cell with vacuum): 17 min (9 k-points, 7 steps) and 46 min (49 k-points, 4 steps) on 16 vCPUs (AMD EPYC).", "HSE06 single point, with its SCF unconverged, 2 runs (84 atoms, 4 k-points, spin-polarised, cell with vacuum): 22 to 25 min each on 32 vCPUs (AMD EPYC).", "HSE06 single point, with its SCF unconverged (42 atoms, 9 k-points, spin-polarised, cell with vacuum): 8.4 min on 16 vCPUs (AMD EPYC).", "HSE06 single point (42 atoms, 9 k-points, spin-polarised, cell with vacuum): 78 min on 16 vCPUs (AMD EPYC).", "r²SCAN+U single point (14 atoms, 1,400 k-points, spin-polarised): 82 s on 16 vCPUs (AMD EPYC).", "r²SCAN+U relaxation in a fixed cell, 2 runs (14 atoms, spin-polarised): 19 s (80 k-points, 5 steps) and 5.8 min (1,400 k-points, 6 steps) on 16 vCPUs (AMD EPYC).", "r²SCAN+U relaxation in a fixed cell, out of memory (70 atoms, 49 k-points, spin-polarised, cell with vacuum): 14 s on 32 vCPUs (AMD EPYC).", "Together these used 787 vCPU-hours."]}}